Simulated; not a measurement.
{"formula": "SrNiPaS3", "space_group": "Cmcm", "property": "effective masses", "method": {"name": "r²SCAN without spin–orbit coupling or phonons, as the bare bands' conductivity masses, averaged over each edge's carriers at 300 K", "program": "The DFT code and BoltzTraP2 26.3.1", "known_error": "We have no test on magnets or on f bands, whose masses depend strongly on the functional."}, "notes": ["A carrier's mass is the harmonic mean over directions.", "The distance to the next band is the least at one k-point, among the states within 0.1 eV of the edge.", "Spin–orbit coupling splits a degenerate valence top, and can make the holes' density-of-states mass lighter.", "The moments are held in their order, which a real crystal may have lost at 300 K. Another order, even of nearly the same energy, can halve or double a heavy mass.", "In reality an actinide's 5f bands are much changed by spin–orbit coupling and by correlation, which are left out, so the figures for any edge that is made of them are only a rough guide.", "The remaining notes are on the crystal's structure and ground state.", "Few compounds of Pa have been made, so a missing competing phase is likelier than usual.", "A partly filled 5f shell has several states in r²SCAN, and a calculation can end in one that is up to 0.1 eV per atom above the lowest, with another gap and another ranking of the magnetic orders.", "r²SCAN puts the filled 5f levels of protactinium too high and the empty ones too low, so the real gap may be much wider than r²SCAN's.", "The ground state's two gaps alone don't show whether spin–orbit coupling has inverted the bands.", "r²SCAN can choose the wrong magnetic order, or give one to a crystal that really has none."], "caution": "Some of these results are doubtful; see the notes after them.", "values": {"electron_mass_mₑ": 2.3, "electron_masses_by_direction_mₑ": {"along a": 1.2, "along c": 4.0, "along b": 4.7}, "electron_density_of_states_mass_mₑ": 2.2, "effective_density_of_conduction_states_at_300_K_per_cm3": 8e+19, "distance_to_the_next_conduction_band_of_its_spin_eV": 0.0, "hole_mass_mₑ": 1.6, "hole_masses_by_direction_mₑ": {"along a": 0.78, "along b": 2.7, "along c": 3.6}, "hole_density_of_states_mass_mₑ": 2.9, "effective_density_of_valence_states_at_300_K_per_cm3": 1.3e+20, "distance_to_the_next_valence_band_of_its_spin_eV": 0.0}, "structure": {"cell": {"a": 3.82, "b": 13.068, "c": 10.242}, "sites": [["Sr", "4c", 0, 0.2543, 0.25], ["Ni", "4c", 0, 0.5283, 0.25], ["Pa", "4a", 0, 0, 0], ["S", "4c", 0, 0.9309, 0.25], ["S", "8f", 0, 0.3618, 0.5777]], "relaxed_in": "r²SCAN", "starting_structure": "a calculated one from the Alexandria database"}, "ground_state": {"method": "r²SCAN", "program": "dft", "energy_above_hull_meV_per_atom": 30, "magnetic_order": "antiferromagnetic"}, "notes_on_the_results": {"notes": ["Two bands of one spin meet at the valence top, to within 5 meV.", "The gap of these bands, 0.26 eV, is well under HSE06's, 0.65, so their edges may be other states than the real ones, or have other shapes.", "The magnetic cell is twice as large as the crystal's primitive cell. That folds the bands, so the next band can be the same one, brought from another wavevector.", "The remaining notes are on the crystal's structure and ground state.", "The ground state's moments on protactinium are the spins alone, without the orbital moments that spin–orbit coupling brings. The real moments on protactinium, and their order, may be quite different, or they may vanish."]}, "run_times": {"this_property": ["r²SCAN single point with band energies, 6 runs (24 atoms, 216 k-points, spin-polarised): from 56 s (bands at 168 k-points) to 2.1 min (bands at 146 k-points) on 16 vCPUs, summing to 9.7 min.", "BoltzTraP2, band interpolation and Boltzmann transport (24 atoms, 32 bands, 342 irreducible k-points): 13 s on 4 vCPUs (AMD EPYC).", "Together these used 2.6 vCPU-hours."]}}